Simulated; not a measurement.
{"formula": "Sc8AsP3Te4", "space_group": "R-3m", "property": "plasma frequency and Fermi velocity", "method": {"name": "r²SCAN", "program": "The DFT code and BoltzTraP2 26.3.1", "known_error": "In our tests on 28 metals, its plasma frequencies missed the measured ones by 13% in the median and were mostly too high, most of all in the magnets Fe and FeSn, at 1.7 and 2.6 times the measured."}, "notes": ["BoltzTraP2 interpolated the bands from 1156 irreducible k-points. The sums over the Fermi surface are at 300 K, without spin–orbit coupling. The plasma frequency is Drude's, unscreened. All electrons are taken to have one mean free path λ, which isn't calculated. Correlations that make electrons heavier are left out."], "values": {"plasma_frequency_eV": 3.37, "rms_fermi_velocity_1e5_m_per_s": 4.62, "resistivity_times_mean_free_path_1e-16_ohm_m2": 21.1, "lowest_plasma_frequency_eV": 2.06, "highest_plasma_frequency_eV": 3.86, "resistivity_times_mean_free_path_along_best_axis_1e-16_ohm_m2": 16.2, "resistivity_times_mean_free_path_along_worst_axis_1e-16_ohm_m2": 53.9}, "structure": {"cell": {"a": 7.846, "c": 19.959}, "sites": [["Sc", "6c", 0, 0, 0.2647], ["Sc", "18h", 0.1636, 0.8364, 0.5972], ["As", "3a", 0, 0, 0], ["P", "9e", 0.5, 0, 0], ["Te", "3b", 0, 0, 0.5], ["Te", "9d", 0.5, 0, 0.5]], "relaxed_in": "r²SCAN", "starting_structure": "a calculated one from the Alexandria database"}, "ground_state": {"method": "r²SCAN", "program": "dft", "energy_above_hull_meV_per_atom": 38, "magnetic_order": "none"}, "notes_on_the_results": {"notes": ["The plasma frequency is 3.86 eV in the ab plane and 2.06 along c, with a root mean square of 3.37. On their own k-mesh, these sums have 0.45 states per eV and atom at the Fermi level.", "The resistivity times λ is 16.2 × 10⁻¹⁶ Ω m² in the ab plane and 53.9 along c, with a harmonic mean of 21.1."]}, "run_times": {"this_property": ["r²SCAN single point with band energies, 9 runs (16 atoms, 5×5×5 k-mesh): from 9 s (bands at 32 k-points) to 63 s (bands at 1,156 k-points) on 16 vCPUs, summing to 4.2 min.", "BoltzTraP2, band interpolation and Boltzmann transport, 5 runs (16 atoms, 6 bands): from 3 s (32 irreducible k-points) to 9 s (1,156 irreducible k-points) on 4 vCPUs (AMD EPYC), summing to 24 s.", "Together these used 69 vCPU-minutes."]}}